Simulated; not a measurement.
{"formula": "VO(SeO4)", "space_group": "C2/c", "property": "dielectric response", "method": {"name": "r²SCAN finite displacements for the vibrations and the Born charges, by forces and Berry phases, and HSE06 perturbation theory for the electronic permittivity, at 0 K, in its magnetic order", "program": "dft", "known_error": "In our tests of this method on magnetic insulators in which HSE06 gave a value, most of them with a U, the electronic permittivity was typically 5% from the measured one (12 crystals, whose mean errors reached 10%), and the static one typically 7% (15, many measured at room temperature, whose mean errors reached 21%)."}, "notes": ["Perturbation theory here doesn't take r²SCAN with spin, so the electronic permittivity is HSE06's, on the same structure.", "The indices and the reflectance, at normal incidence, hold well below the gap and above the vibrations, and the polarisability is by Clausius and Mossotti's relation. A single permittivity is a mean over directions, and the single index and the reflectance follow from the mean electronic permittivity. The principal indices are listed lowest first, and the birefringence is their spread.", "Tensors have x along a and y in the plane of a and b, and a Born tensor is that of the atom at its site's listed position, with a row for each direction of the field. An element's sites are numbered in the structure's order.", "The listed frequencies are harmonic, at Γ and transverse, with each degenerate set given once, and a negative one is imaginary. Stability away from Γ wasn't calculated.", "The remaining notes are on the crystal's structure and ground state.", "r²SCAN can choose the wrong magnetic order, or give one to a crystal that really has none."], "caution": "Some of these results are doubtful; see the notes after them.", "values": {"static_permittivity": null, "electronic_permittivity": 4.55, "ionic_permittivity": null, "refractive_index": 2.13, "principal_refractive_indices": [1.877, 1.95, 2.516], "birefringence": 0.639, "reflectance_below_the_gap": 0.131, "electronic_polarisability_Å3_per_formula_unit": 11.2, "static_permittivity_tensor": null, "electronic_permittivity_tensor": [[4.38, 0, -1.06], [0, 3.52, 0], [-1.06, 0, 5.76]], "born_charges_e": [{"site": "V", "mean": 7.34, "tensor": [[6.83, 0.35, -3.33], [-1.29, 4.07, -0.4], [-3.5, -0.26, 11.12]]}, {"site": "Se", "mean": 4.34, "tensor": [[4.55, 0, 0.51], [0, 4.56, 0], [0.77, 0, 3.92]]}, {"site": "O1", "mean": -4.12, "tensor": [[-3.23, 0, 3.93], [0, -0.87, 0], [3.93, 0, -8.27]]}, {"site": "O2", "mean": -1.86, "tensor": [[-1.18, -0.51, 0.38], [-0.51, -2.68, 0.78], [0.33, 0.88, -1.71]]}, {"site": "O3", "mean": -1.92, "tensor": [[-2.9, 0.57, -0.94], [0.74, -1.2, 0.34], [-0.93, 0.26, -1.68]]}], "infrared_active_frequencies_cm-1": [-442, 116, 151, 210, 214, 236, 253, 262, 300, 326, 352, 355, 382, 431, 468, 513, 557, 805, 819, 821, 870], "permittivity_that_each_adds": null, "other_optical_frequencies_cm-1": [74, 117, 162, 194, 204, 291, 294, 315, 342, 370, 430, 473, 490, 747, 833, 838, 887, 948], "highest_polar_longitudinal_frequency_cm-1": 975}, "structure": {"cell": {"a": 7.436, "b": 7.559, "c": 7.055, "beta": 118.76}, "sites": [["V", "4a", 0, 0, 0], ["Se", "4e", 0, 0.3802, 0.25], ["O", "4e", 0, 0.9546, 0.25], ["O", "8f", 0.0149, 0.2602, 0.4523], ["O", "8f", 0.1955, 0.4832, 0.8413]], "relaxed_in": "r²SCAN", "starting_structure": "a calculated one from the Alexandria database"}, "ground_state": {"method": "r²SCAN", "program": "dft", "energy_above_hull_meV_per_atom": 124, "magnetic_order": "antiferromagnetic"}, "notes_on_the_results": {"notes": ["The static permittivity is too unsure to count as a result. A vibration at Γ is imaginary, at 442i cm⁻¹, so in r²SCAN the crystal would distort, unless zero-point motion or heat holds it. The ions' response holds only at a minimum. Moving the atoms along the vibration at 442i cm⁻¹ would lower the space group to Cc. From the electrons and the real vibrations alone, the static permittivity would be 10.5 along b, and from 13.9 to 16.8 in the plane of a and c, with a mean of 13.7. That leaves out a polar vibration that came out imaginary or at zero, so a real crystal's value may be far higher for a field along that vibration's dipole.", "The lowest optical vibration's kinetic energy is 54% V and 46% O, and the highest one's 91% O.", "By site, the lowest vibration's kinetic energy is 54% V and 40% O1.", "Where the gap without exact exchange is narrow or closed, as it is here, HSE06's electronic permittivity can be far off.", "The structure's symmetry forbids piezoelectricity.", "For comparison, the crystal was relaxed again and calculated wholly in PBEsol, with a U of 2.4 eV on V. Its volume there is 0.8% larger. Its gap on the k-mesh is then 1.07 eV. That gives a mean electronic permittivity of 5.53 and no firm static one, with the lowest vibration at 374i cm⁻¹. That relaxation, and any run in PBEsol with phonons or Berry phases, count in this record's times, but not in its values.", "The remaining notes are on the crystal's structure and ground state.", "Another structure of this formula, one built by analogy with a form of VSO₅, in space group Pnma, lies 27 meV per atom below the crystal.", "Without a U, the gap in r²SCAN of a compound with moments on an open d shell can be several times too narrow."]}, "run_times": {"this_property": ["r²SCAN finite-difference Γ-point phonons with their ground state (28 atoms, 120 k-points, spin-polarised): 19 min on 16 vCPUs (Intel Xeon).", "r²SCAN single point with Berry-phase polarisation, 22 runs (28 atoms, 150 k-points, spin-polarised): 18 s to 5.8 min each on 16 vCPUs (Intel Xeon), summing to 58 min.", "HSE06 single point (28 atoms, 3×3×3 k-mesh, spin-polarised): 82 s on 16 vCPUs (Intel Xeon).", "HSE06 DFPT permittivity and Born charges with their ground state (28 atoms, 3×3×3 k-mesh, further k-points of its own for the field's response, spin-polarised): 26 min on 32 vCPUs (Intel Xeon).", "PBEsol+U single point, 2 runs (28 atoms, 36 k-points, spin-polarised): 34 to 38 s each on 4 vCPUs (Intel Xeon).", "PBEsol+U single point (28 atoms, 120 k-points, spin-polarised): 43 s on 16 vCPUs (Intel Xeon).", "PBEsol+U search for the lowest filling of the orbitals (28 atoms, 8 k-points, spin-polarised, light settings): 1.9 min on 4 vCPUs (Intel Xeon).", "PBEsol+U relaxation (28 atoms, 36 k-points, spin-polarised, 6 steps): 16 s on 16 vCPUs (Intel Xeon).", "PBEsol+U single point with band energies, 3 runs (28 atoms, 120 k-points, spin-polarised): from 27 s (bands at 24 k-points) to 89 s (bands at 75 k-points) on 16 vCPUs (Intel Xeon), summing to 2.4 min.", "PBEsol+U DFPT Γ-point phonons, permittivity and Born charges with their ground state (28 atoms, 72 k-points, further k-points of its own for the field's response, spin-polarised): 8.3 min on 16 vCPUs (Intel Xeon).", "Together these used 38 vCPU-hours."]}}